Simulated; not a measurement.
{"formula": "Fr2RbMnO4", "space_group": "Imm2", "property": "magnetocrystalline anisotropy and orbital moments", "method": {"name": "r²SCAN with spin–orbit coupling, in the projected form, by second variation", "program": "dft", "known_error": "Our tests hardly cover such a crystal, and so don't give its error. r²SCAN has no unique form for spins that can tilt. On 60 random magnets with small cells, in the DFT code but with older PAW data and coarser k-meshes, the spin–orbit part in its multicollinear form, which we trust less, differed from the projected form's by a median of 21%, and had the other sign for 6. In the projected form, second variation came within 10% of self-consistent runs for 56 of the 58 of those that had both."}, "notes": ["These values belong to the calculated collinear order, which may well not be the real one, and another order would have others.", "In the calculated order, spins are opposed in half of the Mn–Mn pairs at 6.38 Å and in all at 6.46 Å. The real crystal's pattern can be another.", "With so heavy an element, second variation can be a third off a self-consistent result.", "The anisotropy is for 0 K, and includes the dipolar energy. We haven't tested the orbital moments against measurements.", "An element's sites are numbered as they come in the structure.", "The remaining notes are on the crystal's structure and ground state.", "Nearly all the compounds of Fr from which the hull is built are copies of like elements' compounds, so a missing competing phase is likelier than usual.", "In our tests on oxides, the gap in r²SCAN with a U missed measured ones by 0.5 eV on average, and was about as often too wide as too narrow.", "r²SCAN+U can choose the wrong magnetic order, or give one to a crystal that really has none."], "caution": "Some of these results are doubtful; see the notes after them.", "structure": {"cell": {"a": 6.461, "b": 8.625, "c": 6.847}, "sites": [["Fr", "4d", 0, 0.2438, 0], ["Rb", "2a", 0, 0, 0.5222], ["Mn", "2b", 0, 0.5, 0.4439], ["O", "4c", 0.2879, 0, 0.7972], ["O", "4d", 0, 0.336, 0.5804]], "relaxed_in": "r²SCAN+U (U = 1.7 eV on Mn)", "starting_structure": "a guess, made by putting other elements into another crystal's structure, with its cell estimated from like compounds, by learned potentials and a fit to DFT's volumes"}, "values": {"anisotropy_constant_MJ_per_m3": 0.0099, "anisotropy_energy_meV_per_magnetic_atom": 0.012, "easy_axis": "[1 0 −0.09]", "hard_axis": "[0.10 0 1]", "direction_is_clear_of_the_known_error": false, "orbital_moments_μB": {"spins along [1 0 −0.09]": {"Mn": -0.022, "O1": -0.001, "O2": 0.003}, "spins along b": {"Mn": -0.02, "O1": 0.004, "O2": -0.002}}}, "ground_state": {"method": "r²SCAN+U", "program": "dft", "energy_above_hull_meV_per_atom": 17, "magnetic_order": "antiferromagnetic", "kind_of_order_is_decided_in_this_method": false}, "notes_on_the_results": {"notes": ["These values may be far off, even in sign, since it is an insulator whose Mn has 2 of one spin's d orbitals, and none of the other's, over 80% full.", "Spin–orbit coupling is added to the collinear state by second variation. In r²SCAN the spin moments within atomic spheres are Mn ±1.46, O1 ±0.05, O2 ±0.04 μB. This calculation leaves out the U, so its moments and gap differ from the ground state's. Without spin–orbit coupling, and on a rough k-mesh, the gap is about 2.0 eV.", "The easiest direction comes out as [1 0 −0.09]. Spins along b cost 0.0118 meV per magnetic atom more, and along [0.10 0 1], the hardest, 0.0240. The barrier between the first two is K = 0.0099 MJ/m³. K is less than semilocal functionals usually miss by in an insulator, so which direction is easier isn't settled. The order has less symmetry than the crystal, and this is for the domain whose spins are reversed by the shortest step along [111] and kept by that along [1 1 −1].", "In meV per magnetic atom, the energy along b less that along [1 0 −0.09] is made of +0.0129 from spin–orbit coupling in second variation and −0.0011 from the dipolar fields between the atoms (without a sample's shape). Half the change in each element's spin–orbit energy is Fr +0.0046, Rb +0.0000, Mn +0.0075, O +0.0005. That splits what two elements cause together equally between them, and would add up to the first part if second order were exact.", "Orbital moments are means over a site's atoms, projected on orthogonalised (Löwdin) atomic orbitals, in second variation, and positive where parallel to the atom's spin.", "The dipolar part is summed over the spin density of the run without spin–orbit coupling. It leaves out each atom's field on itself, taking an atom to be all the points that lie nearest to it. With touching spheres as the atoms, it would be −0.0003 meV per magnetic atom, in place of −0.0011.", "In its projected form, r²SCAN sees the spin density only along the direction that is being tested, so a tilt of the spins away from that direction has no exchange field.", "The finest k-mesh has 240 points, with a smearing of 0.05 eV. The directions are compared by their free energies at that smearing. The PAW data and the cutoff, of 594 eV, are the defaults of the DFT code.", "The remaining notes are on the crystal's structure and ground state.", "The magnetic order is undecided, since the lowest states are too close to rank with confidence.", "The gap depends on the order: in r²SCAN+U and on the same k-points, another state, with a net moment of 2.0 μB per formula unit, has a gap that is 0.18 eV narrower."]}, "run_times": {"this_property": ["r²SCAN single point (16 atoms, 30 k-points, spin-polarised): 85 s on 4 vCPUs (Intel Xeon).", "NumPy and SciPy, dipolar sum over the spin density: 36 s on 4 vCPUs (Intel Xeon).", "r²SCAN single point with force-theorem magnetic anisotropy, continued from the converged state, 2 runs (16 atoms, 30 k-points, spin-polarised): 3.6 min and 12 min (240-point k-mesh for the non-self-consistent bands) on 4 vCPUs (Intel Xeon).", "Together these used 69 vCPU-minutes."]}}